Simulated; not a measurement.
{"series": "Core levels after adsorption of fluorinating gases on bare monoclinic ZrO₂(-111)", "what_changes": "the gas", "about": "These values are gathered from the members' own records, and the series may have further members that aren't given here. A pair of members is compared in the methods that have both. The methods disagree on it if two put it in opposite orders, each by more than any stated margin, and it's otherwise too close to tell if one is within that margin. Signs are counted likewise. A percentage is null where the mean size is within the margin. Agreement between methods doesn't show that they're right.", "quantities": [{"quantity": "F 1s binding energy from the clean face's vacuum level, in eV", "methods_and_checks": ["Plane-wave PAW DFT in VASP 6.6.1, as the difference of total energies with and without a core hole, corrected on a surface for the hole's periodic images. Each functional takes the same structure, which r²SCAN+rVV10 in our DFT code relaxed, mostly from a learned potential's proposal. Each element's binding energies are tied to one measured line, so the functionals' agreement on their size shows little, and it's their changes between members that test them. The runs have a frozen core, and on our test molecules r²SCAN's 2p shifts of Al, Si, P and S were on average 6 to 7% larger than all-electron PySCF's, by up to 0.6 eV, and some metals' were off by as large a share or more. A small shift whose initial- and final-state parts nearly cancel can be off by a larger one. A member with unlike atoms of an element gives the sort that its note names. Unless the quantity names an element, that atom can be of another element from one member to the next, as the one that binds comes first. Outside metals each face has its own zero, its vacuum level, so a change of binding energy between faces includes that of their potentials, and spectra wouldn't show it as it stands. Members can differ in their site and coverage, and their own records have the known errors."], "members": [{"member": "HF", "note": "1s of F in HF, bonded to H, and to Zr of the surface; its sort is unchecked against measurements", "r²SCAN": 691.0, "HSE06": 690.97, "PBEsol": 690.95}, {"member": "NF3", "note": "1s of F in NF3, bonded to N; its own record has a doubt; its sort is unchecked against measurements. Its energy was slow to settle, probably as electrons drifted into a level that the hole pulls down, so every functional's value may include some or all of that transfer.", "HSE06": 694.06, "PBEsol": 693.71}, {"member": "SF6", "note": "1s of F in SF6, bonded to S, and to Zr of the surface; its own record has a doubt; its sort is unchecked against measurements. Its energy was slow to settle, probably as electrons drifted into a level that the hole pulls down, so every functional's value may include some or all of that transfer.", "HSE06": 694.16, "PBEsol": 693.89}, {"member": "ClF3", "note": "1s of F in ClF3, bonded to Cl, and to Zr of the surface; its own record has a doubt; its sort is unchecked against measurements. Its energy was slow to settle, probably as electrons drifted into a level that the hole pulls down, so every functional's value may include some or all of that transfer.", "r²SCAN": 689.79, "HSE06": 689.81, "PBEsol": 689.83}, {"member": "XeF2", "note": "1s of F in XeF2, bonded to Xe, and to Zr of the surface; its own record has a doubt; its sort is unchecked against measurements. Its energy was slow to settle, probably as electrons drifted into a level that the hole pulls down, so every functional's value may include some or all of that transfer.", "HSE06": 690.46, "PBEsol": 690.42}]}, {"quantity": "shift of the named atom's line from the free molecule's, in eV", "methods_and_checks": ["Plane-wave PAW DFT in VASP 6.6.1, as the difference of total energies with and without a core hole, corrected on a surface for the hole's periodic images. Each functional takes the same structure, which r²SCAN+rVV10 in our DFT code relaxed, mostly from a learned potential's proposal. Each element's binding energies are tied to one measured line, so the functionals' agreement on their size shows little, and it's their changes between members that test them. The runs have a frozen core, and on our test molecules r²SCAN's 2p shifts of Al, Si, P and S were on average 6 to 7% larger than all-electron PySCF's, by up to 0.6 eV, and some metals' were off by as large a share or more. A small shift whose initial- and final-state parts nearly cancel can be off by a larger one. A member with unlike atoms of an element gives the sort that its note names. Unless the quantity names an element, that atom can be of another element from one member to the next, as the one that binds comes first. Outside metals each face has its own zero, its vacuum level, so a change of binding energy between faces includes that of their potentials, and spectra wouldn't show it as it stands. Members can differ in their site and coverage, and their own records have the known errors."], "members": [{"member": "HF", "note": "1s of F in HF, bonded to H, and to Zr of the surface; counted from free HF's F bonded to H; its sort is unchecked against measurements", "r²SCAN": -3.31, "HSE06": -3.34, "PBEsol": -3.36}, {"member": "SF6", "note": "1s of F in SF6, bonded to S, and to Zr of the surface; counted from free SF6's F bonded to S; its own record has a doubt; its sort is unchecked against measurements. Its energy was slow to settle, probably as electrons drifted into a level that the hole pulls down, so every functional's value may include some or all of that transfer.", "HSE06": -0.73, "PBEsol": -0.9}, {"member": "ClF3", "note": "2p3/2 of Cl in ClF3, bonded to 3 F, and to O of the surface; counted from free ClF3's Cl bonded to 3 F; its own record has a doubt; its sort is unchecked against measurements. Its energy was slow to settle, probably as electrons drifted into a level that the hole pulls down, so every functional's value may include some or all of that transfer.", "r²SCAN": -4.55, "HSE06": -4.03, "PBEsol": -4.38}, {"member": "XeF2", "note": "1s of F in XeF2, bonded to Xe, and to Zr of the surface; counted from free XeF2's F bonded to Xe; its own record has a doubt; its sort is unchecked against measurements. Its energy was slow to settle, probably as electrons drifted into a level that the hole pulls down, so every functional's value may include some or all of that transfer.", "HSE06": -0.76, "PBEsol": -1.04}]}, {"quantity": "shift from the substrate's own line, of a surface atom that the species has changed, in eV", "methods_and_checks": ["Plane-wave PAW DFT in VASP 6.6.1, as the difference of total energies with and without a core hole, corrected on a surface for the hole's periodic images. Each functional takes the same structure, which r²SCAN+rVV10 in our DFT code relaxed, mostly from a learned potential's proposal. Each element's binding energies are tied to one measured line, so the functionals' agreement on their size shows little, and it's their changes between members that test them. The runs have a frozen core, and on our test molecules r²SCAN's 2p shifts of Al, Si, P and S were on average 6 to 7% larger than all-electron PySCF's, by up to 0.6 eV, and some metals' were off by as large a share or more. A small shift whose initial- and final-state parts nearly cancel can be off by a larger one. A member with unlike atoms of an element gives the sort that its note names. Unless the quantity names an element, that atom can be of another element from one member to the next, as the one that binds comes first. Outside metals each face has its own zero, its vacuum level, so a change of binding energy between faces includes that of their potentials, and spectra wouldn't show it as it stands. Members can differ in their site and coverage, and their own records have the known errors."], "members": [{"member": "HF", "note": "3d5/2 of surface Zr bonded to 6 O, and to F of the species; its sort is unchecked against measurements", "r²SCAN": 0.08, "HSE06": 0.09, "PBEsol": 0.08}, {"member": "NF3", "note": "3d5/2 of surface Zr bonded to 6 O, and to N of the species; its sort is unchecked against measurements", "r²SCAN": 0.04, "HSE06": 0.06, "PBEsol": 0.03}, {"member": "SF6", "note": "3d5/2 of surface Zr bonded to 6 O, and to F of the species; its sort is unchecked against measurements", "r²SCAN": 0.19, "HSE06": 0.21, "PBEsol": 0.17}, {"member": "ClF3", "note": "3d5/2 of surface Zr bonded to 6 O, and to F of the species; its sort is unchecked against measurements", "r²SCAN": -0.04, "HSE06": -0.03, "PBEsol": -0.04}, {"member": "XeF2", "note": "3d5/2 of surface Zr bonded to 6 O, and to F of the species; its sort is unchecked against measurements", "r²SCAN": 0.31, "HSE06": 0.34, "PBEsol": 0.29}], "agreement": {"margin": 0.1, "all methods": {"on_each_member's_sign": {"agree": 2, "disagree": 0, "too_close_to_tell": 3}, "on_each_pair's_order": {"agree": 7, "disagree": 0, "too_close_to_tell": 3}}, "HSE06 against r²SCAN": {"on_each_member's_sign": {"agree": 2, "disagree": 0, "too_close_to_tell": 3}, "on_each_pair's_order": {"agree": 8, "disagree": 0, "too_close_to_tell": 2}, "mean_difference": 0.018, "mean_absolute_difference_as_percent_of_the_mean_size": 13.6, "mean_absolute_difference_in_changes_between_members_as_percent_of_their_mean_size": 5.9}, "PBEsol against r²SCAN": {"on_each_member's_sign": {"agree": 2, "disagree": 0, "too_close_to_tell": 3}, "on_each_pair's_order": {"agree": 7, "disagree": 0, "too_close_to_tell": 3}, "mean_difference": -0.01, "mean_absolute_difference_as_percent_of_the_mean_size": 7.6, "mean_absolute_difference_in_changes_between_members_as_percent_of_their_mean_size": 7.1}}}]}